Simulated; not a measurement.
{"formula": "Sc3MgC", "space_group": "C2/m", "property": "orbital make-up of the electronic states", "method": {"name": "r²SCAN, with Löwdin's projections of the states", "program": "our DFT code", "known_error": "In our tests on 61 crystals, our DFT code and VASP agreed within 0.05 eV on a centre and 1 point on a share nine times in ten, but another choice of orbitals often changes a share by 10 to 60% of itself, and typically moves a centre by 0.1 eV, or by 0.3 for an early metal's d and 0.7 for a metal's p."}, "notes": ["Our DFT code projects the states on free atoms' orbitals, made orthogonal by Löwdin's method, and our own script averages over energy, so counts and shares are approximate.", "A shell's centre is the mean energy of the middle 80% of its filled states, over all its element's atoms, and its marks are the means around their 10% and 90% points. Its count includes its share of the bonds, so a formally empty shell has one too.", "Energies are from the Fermi level, and states are counted down to −17 eV. A shell may have gaps between its marks, so its centre is a mean and needn't be a level. Weight in a distant band can pull a mark far out, and the centre too.", "Densities of states are of both spins, and are converged to about 5%, except beside narrow peaks and in dips. Those at the Fermi level are averaged over about 0.1 eV, so beside a steep edge they take in its tail.", "The rest of the states lies in shells that aren't named, such as most elements' outer s, or in no orbital, as between the atoms. Most metals' empty p shells aren't projected on, so their neighbours' counts and shares take in part of that weight.", "The d shell of Sc is wide enough to take in part of the neighbours' states, so its weight in the filled states and at the Fermi level can be too high."], "caution": "The crystal's structure or ground state is in some doubt; see the notes after the results.", "structure": {"cell": {"a": 10.646, "b": 4.654, "c": 8.894, "beta": 114.27}, "sites": [["Sc", "4i", 0.1069, 0, 0.1789], ["Sc", "4i", 0.1311, 0, 0.6875], ["Sc", "4i", 0.3599, 0, 0.0621], ["Mg", "4i", 0.3736, 0, 0.5573], ["C", "4i", 0.1226, 0, 0.9285]], "relaxed_in": "r²SCAN", "starting_structure": "a calculated one from the Alexandria database"}, "values": {"filled_shells": {"Sc 3d": {"electrons_per_atom": 1.8, "centre_eV": -1.57, "lower_mark_eV": -4.9, "upper_mark_eV": -0.2}, "C 2p": {"electrons_per_atom": 3.5, "centre_eV": -2.61, "lower_mark_eV": -3.8, "upper_mark_eV": -1.5}}, "states_at_the_fermi_level_per_eV_per_atom": 0.62, "mean_states_per_eV_per_atom_in_ranges_from_the_fermi_level": {"−1.5 to 0 eV": 0.63, "−0.3 to 0 eV": 0.63, "0 to 0.3 eV": 0.82, "0 to 1.5 eV": 0.8}, "shares_at_the_fermi_level_percent": {"Sc 3d": 76, "C 2p": 3, "the rest": 21}, "states_at_the_fermi_level_per_eV_per_atom_of_its_element": {"Sc 3d": 0.79, "C 2p": 0.082}}, "ground_state": {"method": "r²SCAN", "program": "our DFT code", "energy_above_hull_meV_per_atom": 60, "magnetic_order": "ferromagnetic", "kind_of_order_is_decided_in_this_method": false}, "notes_on_the_results": {"notes": ["Within 1.5 eV of the Fermi level the density of states, per eV and atom and averaged over about 0.1 eV, is highest (0.98) at the upper end of that range. Within 1.5 eV of the Fermi level it is lowest (0.41) at the lower end of that range.", "The remaining notes are on the crystal's structure and ground state.", "The crystal lies 60 meV per atom above another structure of this formula, one from OQMD in space group Pm-3m.", "The magnetic order is undecided, since the lowest states are too close to rank with confidence. DFT often gives a metal weak moments that the real one lacks, so this one's may not be real."]}, "run_times": {"this_property": ["Our DFT code, r²SCAN single point with density of states (10 atoms, 9×9×9 k-mesh, 16×16×16 k-mesh for the density of states, spin-polarised): 4.5 min on 16 vCPUs (Intel Xeon)."]}}